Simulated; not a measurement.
{"material": "amorphous SiO₂/largely crystalline HfO₂ with an oxide layer of 75% Sm and 25% Ga", "family": "dipole layers between amorphous silica and largely crystalline hafnia", "design": {"dopant": "Sm", "codopant": "Ga", "share": 25}, "added_cations_1e14_per_cm2": {"Ga": 1.81, "Sm": 5.44}, "method": "Learned potentials made this structure. NEP89 quenched the two films, and PET-MAD relaxed them, and then, with every mass set to 25 u, melted the middle of the stack at 5000 K, held it at 3200 K for 4.5 ps, cooled it to 1400 K in 9 ps and then to 100 K, and relaxed it. r²SCAN in our DFT code at 500 eV (PAW, Γ point, dipole correction) then relaxed it for up to 12 steps, towards 0.12 eV/Å. Atoms tagged 0 stayed where the potentials put them, and those tagged 2 moved as one body. The undoped stacks' and crystalline oxides' values were calculated beforehand in our DFT code, with the same PAW files. A threshold shift is the vacuum step of a blank, which is the same stack with a layer of HfO₂, less this stack's. The learned potential is poor for open 4f shells, so it melted Y in place of Sm, and only the DFT relaxation tells the two apart. There Sm is trivalent, with its 4f electrons held in the core, so their levels are left out of the gap.", "check_against_measurements": "This method missed its check: for six elements, differences between mean shifts were 0.32 V off, where 0.25 was allowed and predicting no change gives 0.44. That supports a large change's direction, and not its size. The other quantities are unchecked. No measured shift was compared for Ga. No measured shift was compared for Sm.", "limits": "There is no silicon channel, gate metal or fixed charge, and the layer was put at the interface by hand. The potentials have no explicit long-range electrostatics. PET-MAD's energies favour large dipoles more than r²SCAN's do, so it probably exaggerates differences between layers. The slab's free faces can set its gap. The melt's height is fixed by an assumed volume for each oxide, which the added thickness mostly repeats.", "note": "This is one small glass. Its step scatters from glass to glass by 0.6 to 1.2 V, depending on the layer, so only the mean of many is a prediction. A state's shares are as our DFT code divides it among the atoms, and another division would give other shares.", "caution": "Some of these results are doubtful; see the notes after them.", "zero_of_the_shifts": "The blank only adds HfO₂ to HfO₂, which should shift nothing, yet its vacuum step lies 0.26 ± 0.05 V from that of the stack with no layer, for an unknown cause. So the zero of these shifts is unsure by about that much, and those from the blank were mostly more negative than the measured ones.", "threshold_shift_of_all_cells_V": {"mean": -0.354, "standard_error": 0.072, "cells": 126, "mean_from_the_stack_with_no_layer": -0.102}, "r2SCAN": {"vacuum_step_hafnia_less_silica_eV": -0.964, "slab_gap_eV": 4.078, "highest_filled_state_shares": {"O": 0.95, "Si": 0.0, "Hf": 0.05, "Sm": 0.0, "Ga": 0.0}, "lowest_empty_state_shares": {"O": 0.47, "Si": 0.02, "Hf": 0.26, "Sm": 0.24, "Ga": 0.01}, "threshold_shift_V": -0.561, "largest_force_left_eV_per_angstrom": 0.083, "dopants": {"Ga": {"effective_coordination_number": 3.92, "oxygen_bond_angstrom": 1.857, "share_of_its_oxygens_on_Si": 0.75, "share_of_its_oxygens_on_Hf": 0.38}, "Sm": {"effective_coordination_number": 5.27, "oxygen_bond_angstrom": 2.326, "share_of_its_oxygens_on_Si": 0.57, "share_of_its_oxygens_on_Hf": 0.52}}, "Si_O_Si_bridges": 38, "oxygens_on_one_Si": 19, "O_O_bonds": 0}, "structure_from_the_learned_potentials": {"cell_angstrom": [10.5, 10.5, 29.0], "elements": "O Si Si O O O Si O O O O Si O Si Si O Si Si O O O Si Si O O O O O O O O O Si O O O Si Si O O O Si O O O O Si O Si O Si O O O O Si O O Si Si O O Si Si O O Si O Si O O O Hf O O Hf O O Hf O O O Hf Hf Hf O O Hf O O Hf O O Hf O O O Hf O O O O O O Hf Hf O O O O O O O O O O O Hf Hf O O O O O O Hf Hf O O Hf O O Hf Hf Hf O O O O Hf O Hf Hf Hf O O O O O O Sm Sm O O O Sm Sm Ga O Sm Ga O O Sm", "tags": "11011110011110101111101110110111100101000000001100000110011111001001000012212211222112212211122211111112211121121222122111212212221122222111122111111111111111111111", "positions_angstrom": [[1.682, 2.478, 9.391], [1.774, 8.133, 9.364], [0.545, 3.571, 8.766], [0.104, 1.912, 12.709], [0.16, 4.495, 10.046], [6.114, 9.152, 16.33], [5.277, 3.088, 10.821], [4.433, 6.752, 5.179], [5.133, 9.379, 5.675], [9.523, 1.085, 10.523], [4.892, 5.581, 9.387], [10.102, 4.767, 11.583], [8.974, 3.579, 11.683], [8.955, 9.348, 6.816], [3.671, 8.012, 14.095], [5.259, 4.156, 5.235], [9.455, 7.486, 10.594], [9.202, 1.925, 11.921], [1.06, 9.613, 13.3], [5.378, 9.973, 10.64], [3.927, 9.335, 13.133], [8.358, 6.497, 8.069], [0.919, 10.094, 14.842], [5.778, 2.547, 12.212], [4.686, 1.473, 14.299], [4.256, 7.725, 7.617], [8.618, 6.521, 9.621], [0.729, 4.595, 12.794], [6.817, 6.023, 7.993], [2.64, 7.159, 13.173], [9.577, 6.351, 11.818], [7.967, 1.352, 12.817], [5.716, 0.402, 9.409], [9.848, 2.943, 7.792], [9.446, 10.3, 8.03], [3.882, 3.971, 19.937], [4.066, 5.213, 5.613], [2.904, 2.21, 10.426], [5.896, 3.523, 7.645], [5.955, 1.586, 5.72], [10.474, 4.151, 5.502], [6.244, 3.152, 6.1], [1.408, 8.662, 7.853], [2.59, 8.597, 5.612], [10.284, 9.016, 5.89], [8.441, 7.936, 7.39], [6.534, 8.299, 15.0], [7.33, 0.607, 9.429], [6.064, 0.06, 6.334], [7.864, 3.404, 5.913], [1.165, 8.214, 6.32], [2.559, 4.74, 5.166], [1.379, 4.453, 7.669], [8.797, 9.006, 10.443], [4.765, 1.809, 9.773], [1.242, 4.994, 6.117], [0.971, 6.608, 6.148], [2.569, 6.714, 9.24], [3.326, 1.64, 15.151], [8.814, 10.458, 9.589], [3.229, 8.258, 15.628], [6.478, 3.891, 10.068], [9.262, 3.897, 6.577], [3.867, 6.323, 8.406], [2.428, 9.219, 10.328], [5.434, 0.229, 7.833], [4.122, 8.143, 6.018], [0.43, 7.655, 10.087], [6.134, 4.733, 8.707], [9.126, 5.378, 7.219], [7.634, 10.082, 6.176], [3.843, 5.244, 7.212], [2.032, 4.365, 16.527], [5.536, 7.714, 22.018], [5.535, 10.437, 21.824], [0.295, 2.323, 18.493], [9.035, 7.713, 22.016], [7.287, 5.227, 23.779], [9.056, 10.052, 19.764], [7.332, 9.028, 19.584], [9.038, 10.436, 21.825], [0.285, 2.786, 23.829], [9.035, 3.934, 23.406], [9.204, 5.166, 19.629], [4.929, 5.621, 16.084], [3.784, 5.228, 23.779], [9.034, 2.463, 22.016], [2.104, 5.0, 19.75], [3.785, 8.036, 23.831], [7.285, 2.786, 23.834], [0.167, 2.82, 14.453], [7.355, 1.065, 20.138], [8.808, 3.352, 18.563], [9.037, 9.183, 23.408], [0.286, 8.035, 23.831], [0.286, 10.478, 23.782], [6.003, 3.432, 18.718], [4.134, 2.509, 18.536], [5.439, 6.312, 17.827], [0.202, 1.026, 20.2], [7.327, 5.939, 20.134], [3.835, 1.584, 16.69], [0.317, 6.365, 20.135], [0.284, 5.228, 23.779], [2.036, 3.933, 23.406], [5.413, 5.367, 19.593], [3.804, 9.291, 19.024], [9.006, 0.573, 18.009], [7.285, 10.476, 23.781], [2.785, 1.115, 11.556], [3.142, 5.399, 15.074], [9.037, 5.187, 21.822], [3.743, 6.421, 20.216], [2.036, 10.436, 21.824], [5.536, 5.188, 21.823], [5.536, 2.462, 22.019], [7.37, 1.672, 16.168], [5.536, 3.934, 23.406], [7.285, 6.598, 22.306], [1.922, 5.895, 17.889], [9.327, 6.131, 17.815], [0.338, 3.851, 19.882], [2.036, 2.462, 22.016], [2.407, 0.253, 15.196], [3.786, 2.786, 23.832], [3.785, 1.347, 22.307], [7.356, 2.014, 18.206], [7.286, 8.035, 23.833], [2.035, 5.187, 21.823], [2.036, 9.183, 23.407], [2.137, 3.282, 18.362], [3.714, 1.142, 20.154], [0.285, 6.598, 22.305], [5.536, 9.184, 23.408], [0.284, 1.347, 22.306], [2.035, 7.714, 22.015], [3.785, 10.477, 23.782], [10.312, 0.837, 15.053], [4.049, 4.1, 17.01], [2.04, 10.246, 19.687], [1.685, 0.743, 18.109], [7.285, 1.348, 22.308], [3.785, 6.598, 22.305], [5.65, 10.046, 19.795], [6.517, 4.7, 15.388], [7.003, 9.506, 14.008], [0.306, 9.034, 19.28], [0.31, 3.135, 16.592], [8.887, 3.641, 14.547], [2.284, 2.862, 14.852], [8.696, 5.463, 15.791], [8.471, 10.334, 15.833], [0.248, 9.027, 15.907], [5.246, 7.365, 14.433], [0.538, 5.506, 15.351], [5.714, 0.213, 12.644], [6.84, 2.811, 14.295], [1.691, 5.81, 13.899], [7.816, 7.386, 15.332], [0.488, 7.503, 17.666], [2.391, 9.837, 12.038], [3.687, 3.577, 10.874], [5.586, 0.783, 18.26], [4.103, 9.839, 16.858]]}, "structure_after_r2SCAN": {"cell_angstrom": [10.5, 10.5, 29.0], "elements": "O Si Si O O O Si O O O O Si O Si Si O Si Si O O O Si Si O O O O O O O O O Si O O O Si Si O O O Si O O O O Si O Si O Si O O O O Si O O Si Si O O Si Si O O Si O Si O O O Hf O O Hf O O Hf O O O Hf Hf Hf O O Hf O O Hf O O Hf O O O Hf O O O O O O Hf Hf O O O O O O O O O O O Hf Hf O O O O O O Hf Hf O O Hf O O Hf Hf Hf O O O O Hf O Hf Hf Hf O O O O O O Sm Sm O O O Sm Sm Ga O Sm Ga O O Sm", "tags": "11011110011110101111101110110111100101000000001100000110011111001001000012212211222112212211122211111112211121121222122111212212221122222111122111111111111111111111", "positions_angstrom": [[1.697, 2.5, 9.407], [1.796, 8.123, 9.344], [0.545, 3.571, 8.766], [0.282, 1.932, 12.487], [0.175, 4.545, 10.002], [6.303, 9.141, 16.029], [5.333, 3.066, 10.774], [4.433, 6.752, 5.179], [5.133, 9.379, 5.675], [9.587, 1.141, 10.377], [4.893, 5.582, 9.386], [10.151, 4.789, 11.547], [9.031, 3.593, 11.636], [8.955, 9.348, 6.816], [3.856, 7.919, 13.918], [5.259, 4.156, 5.235], [9.487, 7.506, 10.606], [9.332, 1.941, 11.801], [1.197, 9.544, 13.116], [5.307, 9.811, 10.496], [4.077, 9.279, 13.023], [8.358, 6.497, 8.069], [1.088, 10.07, 14.633], [5.89, 2.534, 12.134], [4.865, 1.344, 14.172], [4.256, 7.725, 7.617], [8.658, 6.556, 9.61], [0.829, 4.603, 12.698], [6.817, 6.023, 7.993], [2.838, 7.088, 12.967], [9.605, 6.356, 11.811], [8.15, 1.305, 12.7], [5.708, 0.343, 9.391], [9.848, 2.943, 7.792], [9.446, 10.3, 8.03], [4.167, 3.94, 19.735], [4.066, 5.213, 5.613], [2.919, 2.219, 10.431], [5.896, 3.523, 7.645], [5.955, 1.586, 5.72], [10.474, 4.151, 5.502], [6.244, 3.152, 6.1], [1.408, 8.662, 7.853], [2.59, 8.597, 5.612], [10.284, 9.016, 5.89], [8.441, 7.936, 7.39], [6.744, 8.237, 14.745], [7.319, 0.564, 9.512], [6.064, 0.06, 6.334], [7.864, 3.404, 5.913], [1.165, 8.214, 6.32], [2.559, 4.74, 5.166], [1.379, 4.453, 7.669], [8.826, 9.029, 10.466], [4.836, 1.776, 9.768], [1.242, 4.994, 6.117], [0.971, 6.608, 6.148], [2.542, 6.68, 9.21], [3.487, 1.596, 14.951], [8.832, 10.456, 9.579], [3.403, 8.097, 15.464], [6.524, 3.905, 10.046], [9.262, 3.897, 6.577], [3.867, 6.323, 8.406], [2.538, 9.214, 10.219], [5.434, 0.229, 7.833], [4.122, 8.143, 6.018], [0.468, 7.706, 10.127], [6.134, 4.733, 8.707], [9.126, 5.378, 7.219], [7.634, 10.082, 6.176], [3.843, 5.244, 7.212], [2.3, 4.31, 16.338], [5.821, 7.687, 21.814], [5.82, 10.41, 21.621], [0.543, 2.285, 18.281], [9.32, 7.686, 21.813], [7.572, 5.2, 23.576], [9.332, 10.052, 19.573], [7.598, 9.066, 19.305], [9.323, 10.41, 21.621], [0.57, 2.76, 23.626], [9.32, 3.908, 23.202], [9.49, 5.147, 19.449], [5.127, 5.651, 15.917], [4.069, 5.201, 23.576], [9.318, 2.436, 21.813], [2.38, 4.941, 19.561], [4.069, 8.009, 23.628], [7.57, 2.759, 23.631], [0.375, 2.783, 14.266], [7.619, 1.066, 19.944], [9.062, 3.389, 18.315], [9.322, 9.157, 23.204], [0.571, 8.009, 23.627], [0.571, 10.451, 23.578], [6.281, 3.442, 18.489], [4.409, 2.501, 18.328], [5.692, 6.326, 17.644], [0.496, 1.024, 20.008], [7.606, 5.919, 19.938], [3.956, 1.611, 16.498], [0.632, 6.325, 19.938], [0.569, 5.201, 23.576], [2.321, 3.907, 23.202], [5.696, 5.348, 19.393], [4.054, 9.265, 18.869], [9.324, 0.623, 17.847], [7.57, 10.45, 23.578], [2.876, 1.091, 11.52], [3.375, 5.323, 14.849], [9.322, 5.16, 21.618], [4.024, 6.388, 20.016], [2.321, 10.41, 21.621], [5.821, 5.161, 21.62], [5.821, 2.436, 21.815], [7.583, 1.62, 16.03], [5.821, 3.907, 23.203], [7.57, 6.572, 22.102], [2.283, 5.822, 17.701], [9.611, 6.17, 17.701], [0.596, 3.808, 19.671], [2.321, 2.435, 21.813], [2.578, 0.201, 14.995], [4.07, 2.76, 23.628], [4.07, 1.32, 22.104], [7.63, 2.013, 18.029], [7.571, 8.009, 23.63], [2.32, 5.161, 21.619], [2.321, 9.157, 23.203], [2.404, 3.224, 18.175], [3.996, 1.125, 19.951], [0.57, 6.571, 22.101], [5.821, 9.157, 23.204], [0.569, 1.321, 22.103], [2.32, 7.687, 21.811], [4.07, 10.451, 23.579], [10.514, 0.822, 14.823], [4.325, 4.078, 16.806], [2.296, 10.232, 19.508], [1.928, 0.661, 17.891], [7.57, 1.321, 22.104], [4.07, 6.572, 22.102], [5.905, 10.058, 19.586], [6.72, 4.775, 15.226], [7.249, 9.361, 13.701], [0.57, 9.031, 19.146], [0.58, 3.104, 16.39], [9.117, 3.602, 14.415], [2.49, 2.826, 14.59], [8.922, 5.448, 15.695], [8.68, 10.19, 15.652], [0.419, 9.022, 15.699], [5.45, 7.3, 14.213], [0.808, 5.556, 15.263], [5.924, 0.152, 12.462], [6.986, 2.812, 14.182], [1.89, 5.777, 13.752], [8.063, 7.433, 15.182], [0.85, 7.485, 17.458], [2.569, 9.784, 11.924], [3.747, 3.56, 10.856], [5.83, 0.792, 18.045], [4.278, 9.823, 16.659]]}, "notes_on_the_results": {"known_limit": "Where our DFT code holds a lanthanide's 4f shell in the core, it uses pslibrary's PAW files with an added f projector. That projector was set by agreement with VASP, so a repeat in VASP isn't wholly independent. "}, "run_times": ["melt and quench of 2 cells with the learned potential PET-MAD, 64 runs (164 atoms): 3,313 to 5,301 s each on 4 vCPUs (AMD EPYC, Intel Xeon).", "r²SCAN relaxation in our DFT code, 128 runs (164 atoms): 157 to 1,051 s each on 16 vCPUs (AMD EPYC, Intel Xeon).", "HSE06 single point in our DFT code, 4 runs (164 atoms): 526 to 1,251 s each on 16 vCPUs (AMD EPYC, Intel Xeon)."]}